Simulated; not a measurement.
{"material": "OsB₂ on ZnO(0001)", "family": "contacts to zinc oxide and gallium oxide", "design": {"semiconductor": "ZnO", "face": "(0001)", "contact": "OsB2"}, "name": "OsB₂ on ZnO(0001)", "semiconductor": "ZnO", "semiconductor_face": "(0001)", "contact": "OsB2", "contact_structure": "relaxed from COD 1510804", "contact_space_group": "Pmmn", "spin": "none, so any magnetic order is left out", "terminating_element": null, "segregated_element": null, "method": "Periodic cells of alternating semiconductor and contact, each with two interfaces and its own orientation of the contact, which takes the strain. The learned potential PET-MAD chose each cell's endings and arrangement. Our DFT code then relaxed all but the semiconductor's middle in r²SCAN (PAW, 480 eV). A barrier joins r²SCAN's Fermi level to the bulk's HSE06 band edges through the electrostatic potential in that middle, with spin–orbit coupling in the valence edge. It is the named face's, and the interface energy is the mean of that face's and the opposite one's. The interface energy is against the bulk semiconductor and the strained contact, whose strain energy is the learned potential's, at the chemical potentials given, which are in the middle of any range that is left free, and against the pure element for any added atoms. That with no reservoir has each cell at the potentials that favour it least, of those that the two crystals allow. A relaxation has settled once its forces are under 0.12 eV/Å and the next step promises under 0.03 eV, or once they are under 0.35 eV/Å and two steps have gained under 0.03 eV.", "check_against_measurements": {"summary": "This method failed its comparison with measurements on such contacts. Against published electron barriers of 28 contacts on ZnO and β-Ga₂O₃, it was 0.57 eV off (root mean square), and 0.28 eV too low on average. The difference between two contacts was 0.75 eV off, which is worse than the 0.25 eV of predicting none, as it makes barriers vary with the metal far more than measured ones do. Compounds and interface energies are unchecked. That comparison came before the search was made to favour stoichiometric faces, and a rerun of most of its cases was still worse than predicting none. The calculated gaps of ZnO and β-Ga₂O₃ are only 2.50 and 4.19 eV, against a measured 3.35 (as quoted in Allen's thesis, University of Canterbury, 2008) and 4.88 (as quoted by Mock et al., Physical Review B 96, 245205, 2017), so hole barriers are probably too low. So these values are this method's, and aren't known to be a real contact's.", "properties": {}}, "notes": ["on this polar face the barrier is rough, as the potential's slope in the semiconductor's middle is followed in a straight line to the face", "every interface is clean and at 0 K; the search lets the outer 3 to 4 Å of each crystal mix, which for a reactive metal can take up most or all of the contact, as that may be only 11 Å thick", "the search is short and can miss the lowest arrangement, and the barriers have no image lowering or band bending", "the k-mesh is shifted to leave out the zone's centre, so states at a band's very edge aren't sampled; a negative barrier means that the Fermi level lies in the band, and its size is rough", "VASP supplied the band edges' small steps from the k-mesh to the true extrema, and the spin–orbit shift", "in choosing the cells, any more or less O than a stoichiometric face has was priced at whichever end of the semiconductor's range of chemical potentials favours it least", "the search could add or remove outer atoms, so the element that meets the contact needn't be the one that usually ends this face"], "caution": "Some of these results are doubtful; see the notes after them.", "electron_barrier_eV": -0.54, "hole_barrier_eV": 3.04, "hse06_band_gap_eV": 2.5, "interface_energy_J_per_m2": 1.06, "interface_energy_with_no_reservoir_J_per_m2": 1.98, "values_are": "means over the cells", "cells_without_a_result": 0, "barrier_standard_error_eV": 0.28, "barrier_standard_error_is": "from these cells' scatter", "chemical_potentials_against_the_elements_eV": {"Zn": -1.64, "O": -1.64, "Os": -0.35, "B": -0.17}, "cells": [{"contact_face": "(010)", "contact_strains_percent": [-0.7, -2.5], "area_angstrom2": 45.4, "formula": "B48O45Os20Zn44", "electron_barrier_eV": -0.66, "hole_barrier_eV": 3.16, "interface_energy_J_per_m2": 1.54, "rough_electron_barrier_at_the_opposite_face_eV": 0.02, "k_mesh": [6, 4, 1], "largest_force_eV_per_angstrom": 0.066, "relaxation_settled": true, "thickest_mixed_layer_angstrom": 0.8, "contact_atoms": 68, "contact_atoms_over_3.6_angstrom_from_the_semiconductors": 35, "structure_from_the_learned_potential": {"lattice_angstrom": [[0.0, 5.61, 0.0], [-8.097, -2.805, 0.0], [-3.049, -0.07, 36.593]], "species": ["B", "B", "B", "B", "B", "B", "B", "B", "Os", "Os", "Os", "Os", "B", "B", "B", "B", "B", "B", "B", "B", "B", "Zn", "O", "O", "O", "O", "O", "Zn", "Zn", "Zn", "Zn", "O", "O", "O", "O", "O", "Zn", "Zn", "Zn", "Zn", "Zn", "O", "O", "O", "O", "O", "Zn", "Zn", "Zn", "Zn", "Zn", "O", "O", "O", "O", "O", "Zn", "Zn", "Zn", "Zn", "Zn", "O", "O", "O", "O", "O", "Zn", "Zn", "Zn", "Zn", "Zn", "O", "O", "O", "O", "O", "Zn", "Zn", "Zn", "Zn", "Zn", "O", "O", "O", "O", "O", "Zn", "Zn", "Zn", "Zn", "Zn", "Zn", "Zn", "O", "O", "O", "O", "O", "Zn", "Zn", "Zn", "Zn", "O", "O", "O", "O", "O", "B", "Zn", "Zn", "Zn", "B", "B", "B", "B", "B", "B", "Os", "Os", "Os", "Os", "B", "B", "B", "B", "B", "B", "B", "B", "Os", "Os", "Os", "Os", "B", "B", "B", "B", "B", "B", "B", "B", "Os", "Os", "Os", "Os", "B", "B", "B", "B", "B", "B", "B", "B", "Os", "Os", "Os", "Os"], "cartesian_positions_angstrom": [[-6.028, 0.015, -15.382], [-2.004, 2.805, -15.387], [-6.073, 2.813, -15.369], [-2.03, -0.01, -15.35], [-0.922, 1.408, -14.87], [-0.916, 4.194, -14.842], [-4.955, 1.419, -14.816], [-4.953, -1.396, -14.814], [-6.947, -1.381, -14.027], [-6.95, 1.411, -13.989], [-2.893, 4.192, -13.982], [-2.885, 1.406, -13.976], [-0.828, 1.467, -13.126], [-0.797, 4.02, -13.079], [-4.969, 1.472, -13.005], [-4.962, -1.388, -12.993], [-5.983, 0.037, -12.416], [-4.114, 0.069, -12.412], [-7.871, -2.728, -12.402], [-1.688, 2.742, -12.31], [-4.781, 2.844, -12.083], [-1.869, -0.152, -11.979], [-3.555, 0.085, -11.029], [-7.615, -2.619, -11.017], [-6.389, 0.031, -10.987], [-1.746, 2.637, -10.888], [-4.742, 2.832, -10.678], [0.005, 1.956, -10.236], [-6.472, 1.796, -10.082], [-3.188, 1.778, -9.974], [-4.876, -0.934, -9.969], [-8.075, -0.915, -8.296], [-6.462, 1.859, -8.181], [-3.245, 1.842, -8.093], [-4.878, -0.936, -8.086], [-1.622, 4.684, -8.151], [-0.057, 0.007, -7.582], [-1.59, 2.866, -7.556], [-3.169, -0.055, -7.463], [-6.526, -0.003, -7.468], [-4.862, 2.782, -7.451], [-6.49, 0.006, -5.533], [-3.242, -0.001, -5.506], [-4.861, 2.806, -5.515], [0.011, 0.012, -5.59], [-1.61, 2.799, -5.57], [-0.015, 1.857, -4.897], [-4.863, -0.927, -4.889], [-6.496, 1.881, -4.894], [-1.6, 4.669, -4.912], [-3.221, 1.874, -4.899], [0.0, 1.87, -2.929], [-4.858, -0.935, -2.929], [-6.478, 1.87, -2.929], [-1.619, 4.675, -2.929], [-3.239, 1.87, -2.929], [-6.478, 0.0, -2.296], [-3.239, 0.0, -2.296], [-4.858, 2.805, -2.296], [0.0, 0.0, -2.296], [-1.619, 2.805, -2.296], [-6.478, 0.0, -0.316], [-3.239, 0.0, -0.316], [-4.858, 2.805, -0.316], [0.0, 0.0, -0.316], [-1.619, 2.805, -0.316], [0.0, 1.87, 0.316], [-4.858, -0.935, 0.316], [-6.478, 1.87, 0.316], [-1.619, 4.675, 0.316], [-3.239, 1.87, 0.316], [0.0, 1.87, 2.296], [-4.858, -0.935, 2.296], [-6.478, 1.87, 2.296], [-1.619, 4.675, 2.296], [-3.239, 1.87, 2.296], [-6.478, 0.0, 2.929], [-3.239, 0.0, 2.929], [-4.858, 2.805, 2.929], [0.0, 0.0, 2.929], [-1.619, 2.805, 2.929], [-6.49, -0.012, 4.921], [-3.239, 0.026, 4.95], [-4.824, 2.804, 4.928], [-0.014, -0.004, 4.921], [-1.628, 2.792, 4.939], [-0.01, 1.859, 5.515], [-4.86, -0.933, 5.484], [-6.467, 1.875, 5.433], [-1.631, 4.66, 5.499], [-3.23, 1.879, 5.595], [-4.922, 2.841, 8.081], [-1.524, 2.814, 8.187], [-6.462, 1.893, 7.416], [-1.63, 4.637, 7.51], [-4.889, -0.926, 7.49], [-8.087, -0.978, 7.539], [-3.23, 1.915, 7.669], [-6.482, 0.053, 8.013], [-8.097, 2.744, 8.022], [-3.253, -0.056, 8.078], [-3.326, 2.037, 10.264], [-6.692, 0.252, 9.98], [-3.298, 0.094, 10.021], [-7.988, 2.34, 10.026], [-5.192, 2.89, 10.172], [-1.563, 2.733, 10.259], [-7.428, 1.209, 10.659], [-6.925, -1.67, 10.737], [-1.689, -0.221, 11.157], [-4.728, -0.078, 11.354], [-5.017, 2.752, 11.635], [-1.124, 2.713, 11.627], [-7.927, 0.865, 12.266], [-8.013, -1.052, 12.424], [-3.878, 1.782, 12.442], [-3.858, 3.693, 12.471], [-5.924, -1.462, 13.2], [-5.904, 1.349, 13.247], [-1.899, 1.357, 13.28], [-1.923, 4.084, 13.298], [-7.98, 1.3, 14.038], [-7.992, -1.472, 14.108], [-3.954, 1.362, 14.13], [-3.964, 4.14, 14.143], [-0.997, -0.085, 14.594], [-5.059, -0.052, 14.614], [-5.08, 2.747, 14.664], [-1.008, 2.735, 14.674], [-3.091, 2.743, 15.59], [-7.14, 2.725, 15.534], [-3.089, -0.061, 15.546], [-7.131, -0.072, 15.559], [-5.054, 2.736, 16.496], [-1.003, -0.074, 16.466], [-5.049, -0.065, 16.482], [-0.991, 2.73, 16.496], [-3.922, 1.332, 17.02], [-7.964, 1.338, 17.007], [-3.923, 4.147, 17.019], [-7.966, -1.485, 17.008], [-5.884, 1.338, 17.935], [-1.83, 4.139, 17.928], [-5.885, -1.468, 17.931], [-1.83, 1.327, 17.928], [-3.921, 1.334, 18.855], [-7.968, 1.34, 18.854], [-3.923, 4.138, 18.852], [-7.969, -1.476, 18.855], [-5.051, 2.739, 19.379], [-1.006, -0.069, 19.387], [-5.056, -0.069, 19.382], [-0.998, 2.737, 19.375], [-3.084, 2.738, 20.307], [-7.141, 2.739, 20.325], [-3.105, -0.071, 20.311], [-7.138, -0.067, 20.317]]}, "structure_relaxed_in_r2scan": {"lattice_angstrom": [[0.0, 5.61, 0.0], [-8.097, -2.805, 0.0], [-3.111, -0.072, 36.567]], "species": ["B", "B", "B", "B", "B", "B", "B", "B", "Os", "Os", "Os", "Os", "B", "B", "B", "B", "B", "B", "B", "B", "B", "Zn", "O", "O", "O", "O", "O", "Zn", "Zn", "Zn", "Zn", "O", "O", "O", "O", "O", "Zn", "Zn", "Zn", "Zn", "Zn", "O", "O", "O", "O", "O", "Zn", "Zn", "Zn", "Zn", "Zn", "O", "O", "O", "O", "O", "Zn", "Zn", "Zn", "Zn", "Zn", "O", "O", "O", "O", "O", "Zn", "Zn", "Zn", "Zn", "Zn", "O", "O", "O", "O", "O", "Zn", "Zn", "Zn", "Zn", "Zn", "O", "O", "O", "O", "O", "Zn", "Zn", "Zn", "Zn", "Zn", "Zn", "Zn", "O", "O", "O", "O", "O", "Zn", "Zn", "Zn", "Zn", "O", "O", "O", "O", "O", "B", "Zn", "Zn", "Zn", "B", "B", "B", "B", "B", "B", "Os", "Os", "Os", "Os", "B", "B", "B", "B", "B", "B", "B", "B", "Os", "Os", "Os", "Os", "B", "B", "B", "B", "B", "B", "B", "B", "Os", "Os", "Os", "Os", "B", "B", "B", "B", "B", "B", "B", "B", "Os", "Os", "Os", "Os"], "cartesian_positions_angstrom": [[-5.977, 0.016, -15.371], [-1.956, 2.804, -15.366], [-6.018, 2.82, -15.345], [-1.981, -0.008, -15.329], [-0.887, 1.414, -14.835], [-0.883, 4.188, -14.806], [-4.915, 1.417, -14.794], [-4.911, -1.392, -14.79], [-6.916, -1.376, -14.027], [-6.915, 1.424, -13.999], [-2.864, 4.176, -13.98], [-2.86, 1.4, -13.974], [-0.798, 1.47, -13.084], [-0.766, 4.038, -13.039], [-4.957, 1.461, -12.996], [-4.95, -1.38, -12.989], [-5.963, 0.038, -12.419], [-4.084, 0.071, -12.404], [-7.916, -2.75, -12.37], [-1.722, 2.747, -12.349], [-4.892, 2.845, -12.06], [-1.887, -0.132, -11.997], [-3.568, 0.087, -10.996], [-7.629, -2.625, -10.974], [-6.391, 0.027, -10.99], [-1.772, 2.634, -10.909], [-4.814, 2.83, -10.666], [-0.025, 1.955, -10.273], [-6.497, 1.774, -10.069], [-3.225, 1.809, -10.001], [-4.902, -0.934, -9.973], [-8.089, -0.912, -8.312], [-6.478, 1.852, -8.164], [-3.256, 1.844, -8.107], [-4.891, -0.939, -8.084], [-1.634, 4.685, -8.132], [-0.064, 0.015, -7.592], [-1.6, 2.861, -7.571], [-3.188, -0.047, -7.472], [-6.54, -0.01, -7.47], [-4.872, 2.779, -7.456], [-6.497, 0.002, -5.53], [-3.248, -0.002, -5.504], [-4.865, 2.802, -5.514], [0.006, 0.013, -5.589], [-1.615, 2.796, -5.574], [-0.021, 1.857, -4.898], [-4.868, -0.929, -4.893], [-6.502, 1.879, -4.898], [-1.605, 4.668, -4.922], [-3.225, 1.874, -4.902], [0.0, 1.87, -2.929], [-4.858, -0.935, -2.929], [-6.478, 1.87, -2.929], [-1.619, 4.675, -2.929], [-3.239, 1.87, -2.929], [-6.478, 0.0, -2.296], [-3.239, 0.0, -2.296], [-4.858, 2.805, -2.296], [0.0, 0.0, -2.296], [-1.619, 2.805, -2.296], [-6.478, 0.0, -0.316], [-3.239, 0.0, -0.316], [-4.858, 2.805, -0.316], [0.0, 0.0, -0.316], [-1.619, 2.805, -0.316], [0.0, 1.87, 0.316], [-4.858, -0.935, 0.316], [-6.478, 1.87, 0.316], [-1.619, 4.675, 0.316], [-3.239, 1.87, 0.316], [0.0, 1.87, 2.296], [-4.858, -0.935, 2.296], [-6.478, 1.87, 2.296], [-1.619, 4.675, 2.296], [-3.239, 1.87, 2.296], [-6.478, 0.0, 2.929], [-3.239, 0.0, 2.929], [-4.858, 2.805, 2.929], [0.0, 0.0, 2.929], [-1.619, 2.805, 2.929], [-6.492, -0.009, 4.912], [-3.241, 0.03, 4.944], [-4.82, 2.804, 4.912], [-0.007, -0.002, 4.91], [-1.63, 2.788, 4.923], [-0.013, 1.864, 5.527], [-4.862, -0.937, 5.496], [-6.458, 1.88, 5.449], [-1.626, 4.659, 5.495], [-3.23, 1.886, 5.617], [-4.909, 2.842, 8.162], [-1.521, 2.823, 8.234], [-6.437, 1.905, 7.422], [-1.611, 4.628, 7.488], [-4.896, -0.94, 7.49], [-8.091, -0.972, 7.534], [-3.224, 1.923, 7.675], [-6.476, 0.058, 8.024], [-8.087, 2.75, 8.027], [-3.245, -0.06, 8.047], [-3.284, 1.901, 10.358], [-6.731, 0.262, 9.964], [-3.26, -0.015, 9.974], [-7.983, 2.373, 10.013], [-5.188, 2.908, 10.228], [-1.56, 2.712, 10.267], [-7.452, 1.224, 10.651], [-6.924, -1.645, 10.746], [-1.672, -0.287, 11.162], [-4.633, -0.094, 11.42], [-5.071, 2.748, 11.689], [-1.138, 2.704, 11.653], [-7.934, 0.88, 12.262], [-7.984, -1.007, 12.448], [-3.889, 1.764, 12.43], [-3.849, 3.675, 12.49], [-5.928, -1.462, 13.208], [-5.933, 1.351, 13.282], [-1.898, 1.363, 13.283], [-1.947, 4.071, 13.322], [-8.006, 1.3, 14.048], [-7.994, -1.481, 14.122], [-3.951, 1.372, 14.134], [-3.973, 4.156, 14.172], [-0.988, -0.089, 14.589], [-5.054, -0.049, 14.619], [-5.079, 2.749, 14.677], [-1.002, 2.726, 14.692], [-3.095, 2.769, 15.628], [-7.142, 2.701, 15.549], [-3.08, -0.039, 15.55], [-7.121, -0.092, 15.603], [-5.062, 2.758, 16.502], [-0.997, -0.083, 16.471], [-5.038, -0.038, 16.476], [-0.994, 2.72, 16.504], [-3.933, 1.351, 17.036], [-7.974, 1.327, 17.022], [-3.931, 4.166, 17.03], [-7.983, -1.498, 17.024], [-5.894, 1.372, 17.935], [-1.848, 4.124, 17.935], [-5.893, -1.416, 17.915], [-1.845, 1.296, 17.938], [-3.937, 1.346, 18.847], [-7.982, 1.33, 18.85], [-3.947, 4.151, 18.843], [-7.979, -1.485, 18.85], [-5.048, 2.759, 19.38], [-0.997, -0.08, 19.383], [-5.059, -0.051, 19.383], [-0.997, 2.727, 19.368], [-3.084, 2.745, 20.312], [-7.16, 2.727, 20.325], [-3.101, -0.068, 20.311], [-7.136, -0.078, 20.303]]}}, {"contact_face": "(001)", "contact_strains_percent": [3.7, -2.5], "area_angstrom2": 27.3, "formula": "B22O26Os12Zn24", "electron_barrier_eV": -0.95, "hole_barrier_eV": 3.45, "interface_energy_J_per_m2": 0.8, "rough_electron_barrier_at_the_opposite_face_eV": 0.77, "k_mesh": [6, 6, 1], "largest_force_eV_per_angstrom": 0.113, "relaxation_settled": true, "thickest_mixed_layer_angstrom": 0.0, "contact_atoms": 34, "contact_atoms_over_3.6_angstrom_from_the_semiconductors": 20, "structure_from_the_learned_potential": {"lattice_angstrom": [[0.0, 5.61, 0.0], [-4.858, -2.805, 0.0], [2.84, 3.268, 34.61]], "species": ["B", "B", "B", "B", "Os", "Os", "Os", "Os", "B", "B", "B", "O", "O", "O", "Zn", "Zn", "O", "O", "O", "Zn", "Zn", "Zn", "O", "O", "O", "Zn", "Zn", "Zn", "O", "O", "O", "Zn", "Zn", "Zn", "O", "O", "O", "Zn", "Zn", "Zn", "O", "O", "O", "Zn", "Zn", "Zn", "O", "O", "O", "Zn", "Zn", "Zn", "Zn", "O", "O", "Zn", "Zn", "O", "O", "Zn", "O", "B", "B", "B", "Os", "Os", "Os", "Os", "B", "B", "B", "B", "B", "B", "B", "B", "Os", "Os", "Os", "Os", "B", "B", "B", "B"], "cartesian_positions_angstrom": [[-2.414, 1.238, -15.29], [-3.372, 2.899, -15.288], [-4.876, -0.187, -15.279], [-0.979, 4.282, -15.278], [-2.94, -0.698, -14.47], [-0.453, 0.603, -14.469], [-0.483, 3.458, -13.382], [-2.924, 2.047, -13.344], [-4.687, 2.432, -12.236], [-3.482, 0.326, -12.236], [-1.777, 2.714, -11.82], [-0.254, 0.105, -11.071], [-3.276, -0.27, -11.066], [-1.5, 2.878, -10.558], [-4.764, -1.038, -10.035], [-1.661, -0.797, -10.034], [-4.84, -0.956, -8.156], [-1.63, -0.905, -8.155], [-3.25, 1.864, -8.073], [-1.663, 2.781, -7.566], [-3.249, 0.058, -7.485], [-4.814, 2.769, -7.486], [-3.241, -0.009, -5.509], [-0.011, 0.005, -5.51], [-1.609, 2.813, -5.56], [-0.011, 1.874, -4.911], [-1.622, 4.664, -4.911], [-3.229, 1.876, -4.927], [0.0, 1.87, -2.929], [-1.619, 4.675, -2.929], [-3.239, 1.87, -2.929], [-3.239, 0.0, -2.296], [0.0, 0.0, -2.296], [-1.619, 2.805, -2.296], [-3.239, 0.0, -0.316], [0.0, 0.0, -0.316], [-1.619, 2.805, -0.316], [0.0, 1.87, 0.316], [-1.619, 4.675, 0.316], [-3.239, 1.87, 0.316], [0.0, 1.87, 2.296], [-1.619, 4.675, 2.296], [-3.239, 1.87, 2.296], [-3.239, 0.0, 2.929], [0.0, 0.0, 2.929], [-1.619, 2.805, 2.929], [-3.255, -0.007, 4.946], [0.005, 0.01, 4.92], [-1.616, 2.796, 4.948], [-0.008, 1.852, 5.537], [-1.608, 4.682, 5.473], [-3.252, 1.871, 5.495], [-3.229, -0.006, 7.965], [-1.59, 4.72, 7.474], [-3.268, 1.857, 7.513], [0.012, 5.57, 8.226], [-1.634, 2.829, 8.011], [-4.866, -0.97, 7.602], [-2.162, 3.305, 9.834], [-2.978, -0.782, 10.665], [-0.05, 5.334, 10.278], [-1.766, 2.654, 10.936], [0.484, 4.387, 11.23], [-0.583, 0.648, 11.263], [-2.511, 1.144, 12.162], [-0.073, 2.56, 12.156], [-2.487, 3.921, 13.355], [-0.074, 5.349, 13.359], [-2.962, 1.948, 14.147], [-2.022, 0.294, 14.163], [-0.542, 3.346, 14.144], [0.418, 1.706, 14.16], [-2.015, 3.101, 15.282], [0.414, 4.507, 15.291], [-0.544, 0.555, 15.293], [-2.971, -0.855, 15.276], [-0.064, 2.531, 16.124], [-2.494, 1.126, 16.125], [-0.07, 5.327, 17.369], [-2.504, 3.92, 17.369], [-0.55, 3.353, 18.204], [-2.974, 1.938, 18.211], [0.401, 1.702, 18.209], [-2.021, 0.287, 18.203]]}, "structure_relaxed_in_r2scan": {"lattice_angstrom": [[0.0, 5.61, 0.0], [-4.858, -2.805, 0.0], [2.982, 3.317, 34.572]], "species": ["B", "B", "B", "B", "Os", "Os", "Os", "Os", "B", "B", "B", "O", "O", "O", "Zn", "Zn", "O", "O", "O", "Zn", "Zn", "Zn", "O", "O", "O", "Zn", "Zn", "Zn", "O", "O", "O", "Zn", "Zn", "Zn", "O", "O", "O", "Zn", "Zn", "Zn", "O", "O", "O", "Zn", "Zn", "Zn", "O", "O", "O", "Zn", "Zn", "Zn", "Zn", "O", "O", "Zn", "Zn", "O", "O", "Zn", "O", "B", "B", "B", "Os", "Os", "Os", "Os", "B", "B", "B", "B", "B", "B", "B", "B", "Os", "Os", "Os", "Os", "B", "B", "B", "B"], "cartesian_positions_angstrom": [[-2.537, 1.188, -15.278], [-3.481, 2.824, -15.28], [-5.01, -0.248, -15.204], [-1.103, 4.202, -15.206], [-3.058, -0.747, -14.414], [-0.564, 0.529, -14.414], [-0.615, 3.393, -13.341], [-3.03, 1.99, -13.313], [-4.722, 2.613, -12.278], [-3.329, 0.217, -12.277], [-1.986, 2.594, -11.784], [-0.283, 0.149, -11.052], [-3.251, -0.32, -11.052], [-1.339, 2.966, -10.711], [-4.734, -1.026, -10.031], [-1.634, -0.782, -10.03], [-4.834, -0.95, -8.152], [-1.62, -0.907, -8.151], [-3.237, 1.87, -8.097], [-1.654, 2.784, -7.558], [-3.239, 0.066, -7.488], [-4.8, 2.772, -7.487], [-3.235, -0.006, -5.513], [-0.003, 0.006, -5.513], [-1.604, 2.813, -5.557], [-0.003, 1.876, -4.908], [-1.615, 4.669, -4.908], [-3.223, 1.878, -4.921], [0.0, 1.87, -2.929], [-1.619, 4.675, -2.929], [-3.239, 1.87, -2.929], [-3.239, 0.0, -2.296], [0.0, 0.0, -2.296], [-1.619, 2.805, -2.296], [-3.239, 0.0, -0.316], [0.0, 0.0, -0.316], [-1.619, 2.805, -0.316], [0.0, 1.87, 0.316], [-1.619, 4.675, 0.316], [-3.239, 1.87, 0.316], [0.0, 1.87, 2.296], [-1.619, 4.675, 2.296], [-3.239, 1.87, 2.296], [-3.239, 0.0, 2.929], [0.0, 0.0, 2.929], [-1.619, 2.805, 2.929], [-3.257, -0.005, 4.925], [0.0, 0.012, 4.91], [-1.618, 2.8, 4.939], [-0.003, 1.858, 5.552], [-1.617, 4.689, 5.495], [-3.256, 1.869, 5.509], [-3.228, 0.007, 8.078], [-1.605, 4.727, 7.488], [-3.273, 1.855, 7.514], [0.009, 5.58, 8.219], [-1.626, 2.826, 8.003], [-4.852, -0.962, 7.595], [-2.104, 3.227, 9.842], [-2.92, -0.891, 10.709], [-0.078, 5.392, 10.268], [-1.728, 2.601, 10.982], [0.431, 4.49, 11.274], [-0.609, 0.698, 11.272], [-2.555, 1.108, 12.16], [-0.016, 2.581, 12.155], [-2.479, 3.91, 13.361], [-0.053, 5.321, 13.333], [-2.948, 1.934, 14.163], [-2.009, 0.276, 14.167], [-0.535, 3.332, 14.159], [0.432, 1.69, 14.166], [-2.002, 3.081, 15.282], [0.427, 4.49, 15.285], [-0.53, 0.536, 15.288], [-2.955, -0.879, 15.286], [-0.051, 2.515, 16.126], [-2.479, 1.102, 16.128], [-0.047, 5.308, 17.339], [-2.483, 3.905, 17.372], [-0.531, 3.339, 18.209], [-2.952, 1.916, 18.218], [0.419, 1.688, 18.217], [-1.997, 0.267, 18.209]]}}, {"contact_face": "(011)", "contact_strains_percent": [4.3, -2.5], "area_angstrom2": 36.3, "formula": "B34O37Os16Zn34", "electron_barrier_eV": -0.01, "hole_barrier_eV": 2.51, "interface_energy_J_per_m2": 0.84, "rough_electron_barrier_at_the_opposite_face_eV": 0.37, "depth_of_the_deepest_atom_whose_bonding_differs_from_the_bulks_angstrom": 5.1, "k_mesh": [6, 4, 1], "largest_force_eV_per_angstrom": 0.116, "relaxation_settled": true, "thickest_mixed_layer_angstrom": 1.2, "contact_atoms": 50, "contact_atoms_over_3.6_angstrom_from_the_semiconductors": 29, "structure_from_the_learned_potential": {"lattice_angstrom": [[0.0, 5.61, 0.0], [-6.478, 0.0, 0.0], [-1.831, -1.152, 36.827]], "species": ["B", "B", "B", "B", "Os", "Os", "Os", "Os", "B", "B", "B", "B", "B", "O", "O", "O", "Zn", "O", "Zn", "Zn", "O", "O", "O", "O", "Zn", "Zn", "Zn", "Zn", "O", "O", "O", "O", "Zn", "Zn", "Zn", "Zn", "O", "O", "O", "O", "Zn", "Zn", "Zn", "Zn", "O", "O", "O", "O", "Zn", "Zn", "Zn", "Zn", "O", "O", "O", "O", "Zn", "Zn", "Zn", "Zn", "O", "O", "O", "O", "Zn", "Zn", "Zn", "Zn", "Zn", "Zn", "O", "O", "Zn", "O", "O", "Zn", "Zn", "O", "O", "B", "O", "O", "Zn", "Zn", "O", "B", "B", "B", "B", "Os", "Os", "Os", "Os", "B", "B", "B", "B", "B", "B", "B", "B", "Os", "Os", "Os", "Os", "B", "B", "B", "B", "B", "B", "B", "B", "Os", "Os", "Os", "Os", "B", "B", "B", "B"], "cartesian_positions_angstrom": [[-6.096, 4.498, -14.724], [-6.088, 1.63, -14.716], [-2.306, 3.129, -14.018], [-2.28, 0.218, -14.012], [-3.939, 1.691, -13.73], [-4.03, 4.474, -13.711], [-0.246, 3.074, -13.282], [-0.279, 0.261, -13.211], [-1.869, 1.684, -13.091], [-1.932, 4.459, -12.82], [-4.652, 3.061, -12.208], [-4.107, 0.308, -12.154], [-1.315, 4.267, -11.239], [-3.989, 0.373, -10.822], [-4.83, 3.001, -10.829], [-0.424, 5.303, -10.845], [-0.123, 1.792, -10.267], [-1.566, 3.161, -10.45], [-3.199, 2.065, -10.07], [-5.22, 4.738, -9.904], [-6.436, 1.835, -8.331], [-3.229, 1.882, -8.173], [-4.896, 4.673, -8.061], [-1.626, 4.707, -7.992], [-1.576, 2.857, -7.572], [-3.217, 5.603, -7.506], [-4.873, 2.767, -7.499], [-0.074, 0.034, -7.454], [-3.257, 0.01, -5.518], [-4.86, 2.8, -5.551], [0.006, 0.018, -5.495], [-1.607, 2.786, -5.571], [-4.859, 4.674, -4.906], [-0.004, 1.882, -4.888], [-1.631, 4.664, -4.932], [-3.226, 1.873, -4.909], [-4.858, 4.675, -2.929], [0.0, 1.87, -2.929], [-1.619, 4.675, -2.929], [-3.239, 1.87, -2.929], [-3.239, 0.0, -2.296], [-4.858, 2.805, -2.296], [0.0, 0.0, -2.296], [-1.619, 2.805, -2.296], [-3.239, 0.0, -0.316], [-4.858, 2.805, -0.316], [0.0, 0.0, -0.316], [-1.619, 2.805, -0.316], [-4.858, 4.675, 0.316], [0.0, 1.87, 0.316], [-1.619, 4.675, 0.316], [-3.239, 1.87, 0.316], [-4.858, 4.675, 2.296], [0.0, 1.87, 2.296], [-1.619, 4.675, 2.296], [-3.239, 1.87, 2.296], [-3.239, 0.0, 2.929], [-4.858, 2.805, 2.929], [0.0, 0.0, 2.929], [-1.619, 2.805, 2.929], [-3.207, -0.029, 4.909], [-4.884, 2.833, 4.901], [0.0, 0.009, 4.934], [-1.632, 2.796, 4.928], [-4.86, 4.704, 5.516], [-0.016, 1.87, 5.537], [-1.588, 4.647, 5.553], [-3.265, 1.856, 5.625], [-4.506, 2.778, 7.652], [-3.162, 0.294, 7.683], [-6.319, 1.938, 7.556], [-1.535, 4.765, 7.614], [-1.361, 2.921, 8.241], [-4.768, 4.73, 7.587], [-3.039, 1.982, 8.764], [0.105, 0.089, 8.267], [-2.762, 2.034, 10.599], [-0.756, 2.716, 10.438], [-0.104, 0.376, 10.303], [-0.044, 1.62, 10.914], [-3.394, 3.451, 11.672], [-3.112, 0.51, 11.671], [-0.679, 4.424, 11.656], [-4.701, 4.942, 11.905], [-5.714, 1.758, 12.032], [-3.168, 3.321, 13.006], [-3.085, 0.64, 13.029], [-5.917, 1.911, 13.444], [-5.933, 4.731, 13.649], [-1.123, 3.33, 14.044], [-1.104, 0.508, 14.071], [-3.78, 4.759, 14.532], [-3.75, 1.949, 14.572], [-5.486, 3.305, 14.707], [-5.476, 0.564, 14.732], [-1.684, 4.722, 15.532], [-1.669, 1.934, 15.538], [-0.427, 0.535, 16.064], [-0.426, 3.314, 16.05], [-3.108, 1.932, 16.688], [-3.116, 4.737, 16.663], [-4.774, 0.534, 16.973], [-4.776, 3.332, 16.97], [-1.091, 1.929, 17.609], [-1.086, 4.732, 17.593], [-2.768, 0.526, 17.88], [-2.77, 3.338, 17.878], [-5.397, 1.933, 18.53], [-5.395, 4.737, 18.529], [-4.207, 0.526, 19.076], [-4.208, 3.336, 19.069], [-0.346, 1.926, 19.744], [-0.34, 4.732, 19.737], [-2.022, 0.518, 20.018], [-2.02, 3.328, 20.014], [-4.823, 1.938, 20.629], [-4.817, 4.733, 20.632], [-0.008, 0.522, 20.946], [-0.01, 3.338, 20.946], [-2.679, 1.927, 21.531], [-2.664, 4.726, 21.562]]}, "structure_relaxed_in_r2scan": {"lattice_angstrom": [[0.0, 5.61, 0.0], [-6.478, 0.0, 0.0], [-1.709, -1.092, 36.842]], "species": ["B", "B", "B", "B", "Os", "Os", "Os", "Os", "B", "B", "B", "B", "B", "O", "O", "O", "Zn", "O", "Zn", "Zn", "O", "O", "O", "O", "Zn", "Zn", "Zn", "Zn", "O", "O", "O", "O", "Zn", "Zn", "Zn", "Zn", "O", "O", "O", "O", "Zn", "Zn", "Zn", "Zn", "O", "O", "O", "O", "Zn", "Zn", "Zn", "Zn", "O", "O", "O", "O", "Zn", "Zn", "Zn", "Zn", "O", "O", "O", "O", "Zn", "Zn", "Zn", "Zn", "Zn", "Zn", "O", "O", "Zn", "O", "O", "Zn", "Zn", "O", "O", "B", "O", "O", "Zn", "Zn", "O", "B", "B", "B", "B", "Os", "Os", "Os", "Os", "B", "B", "B", "B", "B", "B", "B", "B", "Os", "Os", "Os", "Os", "B", "B", "B", "B", "B", "B", "B", "B", "Os", "Os", "Os", "Os", "B", "B", "B", "B"], "cartesian_positions_angstrom": [[-6.137, 4.48, -14.71], [-6.15, 1.628, -14.694], [-2.353, 3.119, -13.969], [-2.329, 0.191, -13.965], [-3.941, 1.678, -13.748], [-4.057, 4.461, -13.676], [-0.28, 3.069, -13.244], [-0.298, 0.246, -13.186], [-1.885, 1.671, -13.083], [-1.956, 4.446, -12.795], [-4.757, 3.05, -12.212], [-4.135, 0.309, -12.157], [-1.34, 4.322, -11.189], [-3.995, 0.386, -10.824], [-4.811, 2.983, -10.805], [-0.43, 5.366, -10.83], [-0.04, 1.814, -10.241], [-1.494, 3.17, -10.444], [-3.153, 2.083, -10.102], [-5.21, 4.732, -9.926], [-6.412, 1.835, -8.298], [-3.202, 1.884, -8.194], [-4.886, 4.672, -8.075], [-1.614, 4.704, -7.984], [-1.555, 2.853, -7.57], [-3.209, 5.608, -7.523], [-4.836, 2.771, -7.502], [-0.059, 0.027, -7.45], [-3.252, 0.01, -5.526], [-4.847, 2.798, -5.551], [0.012, 0.015, -5.488], [-1.599, 2.784, -5.566], [-4.851, 4.675, -4.904], [0.007, 1.882, -4.889], [-1.627, 4.666, -4.934], [-3.216, 1.871, -4.907], [-4.858, 4.675, -2.929], [0.0, 1.87, -2.929], [-1.619, 4.675, -2.929], [-3.239, 1.87, -2.929], [-3.239, 0.0, -2.296], [-4.858, 2.805, -2.296], [0.0, 0.0, -2.296], [-1.619, 2.805, -2.296], [-3.239, 0.0, -0.316], [-4.858, 2.805, -0.316], [0.0, 0.0, -0.316], [-1.619, 2.805, -0.316], [-4.858, 4.675, 0.316], [0.0, 1.87, 0.316], [-1.619, 4.675, 0.316], [-3.239, 1.87, 0.316], [-4.858, 4.675, 2.296], [0.0, 1.87, 2.296], [-1.619, 4.675, 2.296], [-3.239, 1.87, 2.296], [-3.239, 0.0, 2.929], [-4.858, 2.805, 2.929], [0.0, 0.0, 2.929], [-1.619, 2.805, 2.929], [-3.21, -0.05, 4.897], [-4.88, 2.805, 4.898], [0.003, -0.026, 4.931], [-1.623, 2.776, 4.922], [-4.85, 4.675, 5.531], [-0.006, 1.838, 5.532], [-1.596, 4.634, 5.559], [-3.245, 1.839, 5.626], [-4.564, 2.697, 7.664], [-3.198, 0.247, 7.682], [-6.379, 1.863, 7.564], [-1.563, 4.7, 7.638], [-1.485, 2.811, 8.136], [-4.794, 4.662, 7.61], [-3.112, 1.926, 8.812], [0.08, 0.01, 8.268], [-2.824, 2.1, 10.631], [-0.753, 2.538, 10.456], [0.006, 0.202, 10.388], [-0.042, 1.474, 10.968], [-3.534, 3.508, 11.682], [-3.08, 0.583, 11.741], [-0.723, 4.21, 11.644], [-4.748, 5.082, 11.957], [-5.757, 1.626, 12.121], [-3.13, 3.422, 12.992], [-3.083, 0.704, 13.097], [-5.955, 1.939, 13.52], [-5.942, 4.778, 13.771], [-1.143, 3.373, 14.044], [-1.126, 0.551, 14.112], [-3.836, 4.808, 14.522], [-3.818, 2.003, 14.656], [-5.516, 3.326, 14.745], [-5.499, 0.622, 14.799], [-1.711, 4.76, 15.575], [-1.67, 1.993, 15.582], [-0.439, 0.582, 16.099], [-0.443, 3.347, 16.087], [-3.11, 1.983, 16.733], [-3.125, 4.779, 16.697], [-4.773, 0.593, 17.028], [-4.791, 3.385, 17.034], [-1.109, 1.965, 17.677], [-1.094, 4.771, 17.643], [-2.781, 0.566, 17.921], [-2.782, 3.384, 17.921], [-5.382, 1.982, 18.582], [-5.375, 4.788, 18.581], [-4.19, 0.577, 19.119], [-4.181, 3.387, 19.112], [-0.304, 1.973, 19.779], [-0.296, 4.783, 19.773], [-1.982, 0.568, 20.04], [-1.972, 3.378, 20.047], [-4.79, 1.993, 20.676], [-4.774, 4.782, 20.674], [0.027, 0.571, 20.982], [0.032, 3.385, 20.983], [-2.625, 1.983, 21.582], [-2.61, 4.769, 21.606]]}}], "notes_on_the_results": {"notes": ["in cell 3 the two interfaces together hold much more O than the semiconductor's formula gives, as the search could add and remove atoms; a real contact with less O to draw on could have another barrier", "at electron barriers under 0.37 eV the Fermi level is inside r²SCAN's own conduction band, whose electrons may hold the barrier up", "the search could add or remove atoms at the chemical potentials given, as if from a reservoir, and the interface energy includes what that gained; had the two crystals been their only source, with pure elements left over, the same cells would give 1.98 J/m², or less if those elements reacted in turn"]}, "run_times": ["structure search with the learned potential PET-MAD, 3 runs (84 to 157 atoms): 575 to 1,026 s each on 16 vCPUs (AMD EPYC).", "r²SCAN relaxation in our DFT code, 3 runs (84 to 157 atoms): 188 to 314 s each on 16 vCPUs (AMD EPYC, Intel Xeon).", "r²SCAN single point in our DFT code (157 atoms): 497 s on 16 vCPUs (AMD EPYC).", "r²SCAN single point in our DFT code, 2 runs (84 to 121 atoms): 66 to 144 s each on 16 vCPUs (AMD EPYC, Intel Xeon)."]}